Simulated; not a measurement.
{"formula": "Sc4PdCu2Ag", "space_group": "R-3m", "property": "relaxed structure and formation energy", "method": {"name": "r²SCAN", "program": "dft", "known_error": "On alloys and other crystals with few anions or none in our tests, it missed measured formation enthalpies by 0.05 eV per atom and volumes by 1.5% on average. Its competing phases and elements may have used any of our builds. Put on one zero, their energies agreed within 0.13 meV per atom in nine of ten, but about one magnetic run in fifty ended in another state."}, "notes": ["A learned potential took the relaxation's first steps, and DFT finished it. No distortion of lower symmetry was looked for, except any that an order of spins or orbitals brings, so the crystal may be unstable against one.", "The hull is built from a list of measured and predicted phases of these elements, in the same method. Most of those were relaxed by a learned potential and then loosely by DFT, which in a few left the potential's cell as it was.", "In our tests the cohesive energies of 22 transition metals missed by 0.4 eV per atom on average, and a compound carries its elements' errors in proportion.", "The states at the Fermi level are averaged over about 0.1 eV.", "A label such as Sc1 counts that element's sites, in the structure's order.", "The formation energy is relative to hcp Sc (ferromagnetic in r²SCAN, unlike the real metal; the moments lower that metal by about 40 meV per Sc atom), fcc Pd (ferromagnetic in r²SCAN, unlike the real metal; the moments lower that metal by about 10 meV per Pd atom), fcc Cu and fcc Ag.", "Our list of phases has no other structure of this formula, so none was compared."], "values": {"formation_energy_eV_per_atom": -0.416, "energy_above_hull_meV_per_atom": 14, "cohesive_energy_eV_per_atom": 4.27, "band_gap_eV": 0.0, "states_at_fermi_level_per_eV_per_atom": 0.68, "unenhanced_sommerfeld_coefficient_mJ_per_K2_per_mol_of_atoms": 1.59, "density_g_per_cm3": 6.02, "volume_Å3_per_atom": 17.97, "magnetic_order": "none", "dimensions_of_bonding": 3, "is_polar": false, "nearest_neighbours_Å": {"Sc–Pd": 2.79, "Sc–Cu": 2.82, "Sc–Ag": 2.88}, "neighbours": {"Sc1": "1 Pd at 2.79 Å, 4 Cu (3 at 2.82 and 1 at 2.87 Å), 3 Ag at 2.88 Å and 6 Sc (3 at 3.30 and 3 at 3.38 Å)", "Sc2": "3 Pd at 2.84 Å, 4 Cu (1 at 2.86 and 3 at 2.90 Å), 1 Ag at 2.92 Å and 6 Sc (3 at 3.23 and 3 at 3.30 Å)", "Pd": "8 Sc (2 at 2.79 and 6 at 2.84 Å) and 6 Cu at 3.33 Å", "Cu": "8 Sc at 2.82 to 2.90 Å, 3 Ag at 3.27 Å and 3 Pd at 3.33 Å", "Ag": "8 Sc (6 at 2.88 and 2 at 2.92 Å) and 6 Cu at 3.27 Å"}, "lowest_mixture_of_other_formulas": [{"formula": "Sc6PdCu5", "space_group": "Cmmm", "share_of_atoms": 0.6, "formation_energy_eV_per_atom": -0.378, "structure_is_from": "Alexandria"}, {"formula": "Sc3Pd2Ag", "space_group": "P4/mmm", "share_of_atoms": 0.225, "formation_energy_eV_per_atom": -0.695, "structure_is_by_analogy": true}, {"formula": "ScAg", "space_group": "Pm-3m", "share_of_atoms": 0.175, "formation_energy_eV_per_atom": -0.266, "structure_is_from": "the Materials Project"}], "energy_above_that_mixture_meV_per_atom": 14}, "structure": {"cell": {"a": 4.666, "c": 22.867}, "sites": [["Sc", "6c", 0, 0, 0.1222], ["Sc", "6c", 0, 0, 0.3725], ["Pd", "3a", 0, 0, 0], ["Cu", "6c", 0, 0, 0.2475], ["Ag", "3b", 0, 0, 0.5]], "relaxed_in": "r²SCAN", "before_relaxation": {"source": "a calculated one from the Alexandria database", "space_group": "R-3m", "cell": {"a": 4.694, "c": 23.086}, "sites": [["Sc", "6c", 0, 0, 0.1221], ["Sc", "6c", 0, 0, 0.3725], ["Pd", "3a", 0, 0, 0], ["Cu", "6c", 0, 0, 0.2478], ["Ag", "3b", 0, 0, 0.5]]}}, "notes_on_the_results": {"notes": ["No lower state came from starting with parallel or opposed spins."]}, "run_times": {"relaxation_and_ground_state": ["The learned potential PET-MAD, first guess at the structure, which DFT may not use (8 atoms): 12 s on 4 vCPUs (AMD EPYC).", "r²SCAN single point, 11 runs: from 8 s (8 atoms, 256 k-points, light settings) to 26 s (16 atoms, 128 k-points, spin-polarised, light settings) on 4 vCPUs (AMD EPYC), summing to 2.9 min.", "r²SCAN relaxation (8 atoms, 256 k-points, 4 steps): 17 s on 4 vCPUs (AMD EPYC).", "r²SCAN single point with band energies (8 atoms, 338 k-points, bands at 154 k-points): 21 s on 4 vCPUs (AMD EPYC).", "Together these used 15 vCPU-minutes."]}}